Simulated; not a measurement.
{"formula": "InSnAsSe", "space_group": "P3m1", "property": "Pockels effect", "method": {"name": "r²SCAN perturbation theory for χ⁽²⁾, the Raman tensors and the Born charges, and r²SCAN+rVV10 finite displacements for the vibrations at Γ, in a clamped cell at 0 K and at low optical frequency", "program": "The DFT code, with our own scripts for combining those by Veithen, Gonze and Ghosez's formula", "known_error": "The error of these figures isn't known, since our tests against measurement counted no such run."}, "notes": ["Where a cation has a lone pair, as Pb, Bi and Sn can, r²SCAN can greatly overstate the polar distortion, as it did in PbTiO₃ and Sn₂P₂S₆.", "The values leave out spin–orbit coupling."], "caution": "Some of these results are doubtful; see the notes after them.", "structure": {"cell": {"a": 4.059, "c": 8.163}, "sites": [["In", "1a", 0, 0, 0], ["Sn", "1a", 0, 0, 0.3441], ["As", "1b", "1/3", "2/3", 0.4923], ["Se", "1c", "2/3", "1/3", 0.8485]], "relaxed_in": "r²SCAN+rVV10", "starting_structure": "a calculated one from the Alexandria database"}, "values": {"largest_r_pm_per_V": null, "largest_n3r_pm_per_V": null, "largest_n3r_over_the_permittivity_along_the_field_pm_per_V": null}, "ground_state": {"method": "r²SCAN+rVV10", "program": "dft", "energy_above_hull_meV_per_atom": 67, "magnetic_order": "none"}, "notes_on_the_results": {"notes": ["This run failed a check, so its figures are only in these notes, as calculated, and aren't given as values. In r²SCAN+rVV10 the least direct gap is only 0.46 eV, under our limit of 0.7 eV, below which a response of third order depends strongly on the gap, and may not be converged.", "The electrons' response keeps r²SCAN's own gap, which is about 1.0 eV on its k-mesh, though a mesh can miss the band edges. The cell is clamped, as above its acoustic resonances, so the part that a piezoelectric strain adds is left out.", "r in pm/V, with its electrons' and its ions' parts in brackets, and x along a and z along c: r₁₃ = −13.0 (−12.8, −0.12), r₃₃ = −12.6 (−12.3, −0.27), r₅₁ = −12.0 (−11.9, −0.13), r₂₂ = −5.40 (−5.76, +0.36), and symmetry gives the rest.", "The largest coefficient for any polarisation of the light and direction of the field is 19.8 pm/V, for light polarised at θ = 52° from z and φ = −30° from x, and a field at θ = 50° from z and φ = −30° from x. The clamped permittivity along that field is 13.1.", "Of that coefficient, taken as positive, the electrons give +19.7 pm/V and the ions +0.05. The ions' largest parts come from the vibrations at 175 cm⁻¹ (+0.83 pm/V, with its kinetic energy 61% on Se and 38% on In), 216 cm⁻¹ (−0.83 pm/V, with 62% on As and 38% on Sn) and 112 cm⁻¹ (+0.36 pm/V, with 39% on Se, 28% on As, 20% on Sn and 13% on In).", "The electrons' refractive index n at low frequency is 3.291 for light polarised across c and 3.416 along it. A field E changes the refractive index n by −n³rE/2.", "The product n³r reaches 737 pm/V, for about the same light and field as r.", "The ratio of n³r to the clamped permittivity along the field reaches 56.6 pm/V, for about the same light and field as r.", "The remaining notes are on the crystal's structure and ground state.", "In r²SCAN+rVV10, a gap as narrow as this crystal's is often half the real one, or less."]}, "run_times": {"this_property": ["r²SCAN DFPT Raman tensors and χ⁽²⁾ with their ground state (4 atoms, 108 k-points, 864-point k-mesh for the density and further k-points of its own for the field's response): 6.4 min on 16 vCPUs (Intel Xeon).", "r²SCAN+rVV10 finite-difference Γ-point phonons with their ground state (4 atoms, 405 k-points): 38 s on 16 vCPUs (Intel Xeon).", "r²SCAN DFPT permittivity and Born charges with their ground state (4 atoms, 405 k-points, 567-point k-mesh for the density and further k-points of its own for the field's response): 77 s on 16 vCPUs (Intel Xeon).", "Together these used 2.2 vCPU-hours."]}}